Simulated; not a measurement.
{"formula": "Li6NiCo(CO3)2(PO4)2", "space_group": "Pm", "property": "Bader charges", "method": {"name": "r²SCAN+U (U = 2.4 eV on Ni and 2.3 eV on Co), with Bader's analysis of the density", "program": "our DFT code", "known_error": "In our tests on over 100 crystals, our DFT code's and VASP's mean charges of an element differed by 0.01 e in the median, and by about 0.3 e at most, in perchlorates, where our DFT code's match a calculation with all the electrons."}, "notes": ["Sites are numbered by element in the order of the structure's list, and are given only where an element's atoms differ by 0.05 e or more.", "A Bader charge is not an oxidation state: in a salt it's usually smaller, and in an alloy it also counts how the atoms share the space.", "Our own script averages the atoms' charges, and gives any maximum of the density on a bond between two like atoms of a non-metal or metalloid to those atoms.", "The remaining notes are on the crystal's structure and ground state.", "In our tests on oxides, the gap in r²SCAN with a U missed measured ones by 0.5 eV on average, and was about as often too wide as too narrow.", "r²SCAN+U can choose the wrong magnetic order, or give one to a crystal that really has none."], "values": {"mean_charges_e": {"Li": 0.91, "Ni": 1.38, "Co": 1.44, "C": 2.35, "P": 3.87, "O": -1.48}, "charges_of_unlike_sites_e": {"O1": -1.58, "O2": -1.32, "O3": -1.39, "O4": -1.57, "O5": -1.33, "O6": -1.33, "O7": -1.59, "O8": -1.34, "O9": -1.58, "O10": -1.4, "O11": -1.58, "O12": -1.58}, "mean_basin_volumes_Å3": {"Li": 3.4, "Ni": 9.1, "Co": 9.3, "C": 3.4, "P": 2.7, "O": 14.9}}, "structure": {"cell": {"a": 4.912, "b": 6.348, "c": 8.355, "beta": 96}, "sites": [["Li", "1a", 0, 0, 0], ["Li", "1b", 0.4093, 0.5, 0.2077], ["Li", "2c", 0.4712, 0.2362, 0.8306], ["Li", "2c", 0.9408, 0.2658, 0.3776], ["Ni", "1a", 0.4152, 0, 0.4348], ["Co", "1b", 0.9912, 0.5, 0.7719], ["C", "1a", 0.5272, 0, 0.1457], ["C", "1b", 0.8804, 0.5, 0.0645], ["P", "1a", 0.9387, 0, 0.6914], ["P", "1b", 0.4759, 0.5, 0.5138], ["O", "1a", 0.0459, 0, 0.5268], ["O", "1a", 0.2761, 0, 0.1746], ["O", "1a", 0.5972, 0, 0.0019], ["O", "1a", 0.6215, 0, 0.667], ["O", "1a", 0.7108, 0, 0.2689], ["O", "1b", 0.1309, 0.5, 0.0356], ["O", "1b", 0.372, 0.5, 0.6793], ["O", "1b", 0.6955, 0.5, 0.9418], ["O", "1b", 0.7932, 0.5, 0.536], ["O", "1b", 0.8108, 0.5, 0.2082], ["O", "2c", 0.0431, 0.1875, 0.7988], ["O", "2c", 0.3692, 0.3117, 0.4081]], "relaxed_in": "r²SCAN+U (U = 2.4 eV on Ni and 2.3 eV on Co)", "starting_structure": "a calculated one from the Materials Project"}, "ground_state": {"method": "r²SCAN+U", "program": "our DFT code", "energy_above_hull_meV_per_atom": 52, "magnetic_order": "antiferromagnetic"}, "run_times": {"this_property": ["Our DFT code, r²SCAN+U single point with Bader charges (52 atoms, 90 k-points, spin-polarised): 7.2 min on 16 vCPUs (Intel Xeon)."]}}